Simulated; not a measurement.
{"formula": "TlGaTe2", "space_group": "I4/mcm", "property": "sound speeds, the Debye temperature, and rough estimates of the thermal conductivity", "method": {"name": "Christoffel's equation for sound, starting from the crystal as relaxed in LAK", "program": "VASP 6.6.1", "in_general": "The elastic constants, from strained cells in the ground state's own method, give the speeds and the Debye temperature. Cahill's model gives the conductivity of a glass, and Slack's formula a rough one for the crystal, with no scattering calculated and the anharmonicity guessed from Poisson's ratio. In our test on 51 measured crystals, with r²SCAN's elastic constants, Slack's was typically off by a factor of 2.6, either way. The ground state's own program gives the stresses. Our own scripts fit the elastic constants to them, and apply the published formulas."}, "caution": "Some of these results are doubtful; see the notes after them.", "values": {"longitudinal_sound_speed_of_a_polycrystal_in_km/s": null, "shear_sound_speed_of_a_polycrystal_in_km/s": null, "Debye_mean_of_the_sound_speeds_in_km/s": null, "highest_sound_speed_in_any_direction_in_km/s": null, "lowest_sound_speed_in_any_direction_in_km/s": null, "acoustic_impedance_of_a_polycrystal_in_MRayl": null, "Debye_temperature_from_the_elastic_constants_in_K": null, "least_lattice_thermal_conductivity_at_300_K_by_Cahill's_model_in_W/(m_K)": null, "lattice_thermal_conductivity_at_300_K_by_Slack's_formula_in_W/(m_K)": null}, "structure": {"cell": {"a": 8.897, "c": 7.078}, "sites": [["Tl", "4a", 0, 0, 0.25], ["Ga", "4b", 0, 0.5, 0.25], ["Te", "8h", 0.1613, 0.6613, 0]], "relaxed_in": "LAK", "starting_structure": "a measured one from the Crystallography Open Database"}, "notes_on_the_results": {"notes": ["Sound, from the elastic constants by VASP's LAK: there are no speeds to give.", "Stiffness: a strain of about 1% moves atoms by up to 0.18 Å, too far for the stresses to be taken as linear in it, so there are no reliable elastic constants. The crystal is very soft along that motion, or unstable. Atoms of the site Tl move furthest, one of them roughly along b, under the strain ε₂ = +1%, ε₅ = −1.5% (x along a and y in the plane of a and b).", "A linear fit to the stresses all the same gives, in GPa, C₁₁ = 22.8, C₁₂ = 12.7, C₁₃ = 13.1, C₃₃ = 63.7, C₄₄ = 11.0, C₆₆ = 7.4 (atoms relaxed under strains of about 1%, x along a and y in the plane of a and b). Hill's mean of those gives a bulk modulus of 19.1 GPa and a shear modulus of 9.6 GPa. These numbers may be far off, and don't count as results."]}, "run_times": {"this_calculation": ["The learned potential PET-OMat, finite-difference Hessian to precondition DFT's relaxation, 4 runs (8 atoms): 11 to 12 s each on 4 vCPUs (AMD EPYC), summing to 46 s.", "VASP, LAK relaxation in a fixed cell for the elastic constants, 4 runs (8 atoms, 4×4×4 k-mesh): from 8.9 min (5 steps) to 17 min (8 steps) on 16 vCPUs, summing to 50 min.", "Together these used 13 vCPU-hours."]}}